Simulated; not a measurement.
{"series": "CH2C(C)N*, on the clean faces of conductors", "what_changes": "the face", "about": "These values are gathered from the members' own records, and the series may have further members that aren't given here. A pair of members is compared in the methods that have both. The methods disagree on it if two put it in opposite orders, each by more than any stated margin, and it's otherwise too close to tell if one is within that margin. Signs are counted likewise. A percentage is null where the mean size is within the margin. Agreement between methods doesn't show that they're right.", "quantities": [{"quantity": "the energy of 3 CH4(g) + NH3(g) → CH2C(C)N* + 6.5 H2(g), in eV", "methods_and_checks": ["Plane-wave PAW DFT. rev-vdW-DF2 made the structures and vibrations, from starts that learned potentials proposed, and r²SCAN+rVV10, optB88-vdW and RPBE are single points on those structures. optB88-vdW is close kin to rev-vdW-DF2, so their agreement shows little, and RPBE has no dispersion, so it binds large fragments too weakly. A star marks what is adsorbed. Each fragment is alone in its cell on a clean face, where a film that grows is crowded and rough. Energies are electronic, with no zero-point energy unless they say so. Against 9 binding energies of H, O and small molecules on Ru, Rh and Ir, derived from measurements, the mean absolute error was 0.33 eV (29% of the mean size) in rev-vdW-DF2, 0.49 (43%) in r²SCAN+rVV10, 0.33 (29%) in optB88-vdW and 0.29 (25%) in RPBE. In rev-vdW-DF2, all of them were too strong. RPBE's error is mostly that of NH₃ and two alkanes, which it binds too weakly or not at all. In rev-vdW-DF2, 7 differences between them of over 0.2 eV (0.61 on average) were 25% off, and 100% had the right sign. So rev-vdW-DF2 missed our pass mark (0.2 eV and 25%, with differences under 50% off and 85% right in sign). Trends between faces are barely tested. No measured case had a halogen, a precursor or a large ligand, or was on Mo or a compound."], "members": [{"member": "Al₃Ta(110)", "rev-vdW-DF2": 3.78, "r²SCAN+rVV10": 4.43, "optB88-vdW": 3.59, "RPBE": 5.05}, {"member": "hexagonal MoSi₂(10-11)", "rev-vdW-DF2": 3.55, "r²SCAN+rVV10": 4.05, "optB88-vdW": 3.48, "RPBE": 5.09}], "agreement": {"margin": 0.05, "all methods but RPBE": {"on_each_member's_sign": {"agree": 2, "disagree": 0}, "on_each_pair's_order": {"agree": 1, "disagree": 0}}, "all methods": {"on_each_member's_sign": {"agree": 2, "disagree": 0}, "on_each_pair's_order": {"agree": 0, "disagree": 0, "too_close_to_tell": 1}}, "r²SCAN+rVV10 against rev-vdW-DF2": {"on_each_member's_sign": {"agree": 2, "disagree": 0}, "on_each_pair's_order": {"agree": 1, "disagree": 0}, "mean_difference": 0.575, "mean_absolute_difference_as_percent_of_the_mean_size": 15.7, "mean_absolute_difference_in_changes_between_members_as_percent_of_their_mean_size": 65.2}, "optB88-vdW against rev-vdW-DF2": {"on_each_member's_sign": {"agree": 2, "disagree": 0}, "on_each_pair's_order": {"agree": 1, "disagree": 0}, "mean_difference": -0.13, "mean_absolute_difference_as_percent_of_the_mean_size": 3.5, "mean_absolute_difference_in_changes_between_members_as_percent_of_their_mean_size": 52.2}, "RPBE against rev-vdW-DF2": {"on_each_member's_sign": {"agree": 2, "disagree": 0}, "on_each_pair's_order": {"agree": 0, "disagree": 0, "too_close_to_tell": 1}, "mean_difference": 1.41, "mean_absolute_difference_as_percent_of_the_mean_size": 38.3, "mean_absolute_difference_in_changes_between_members_as_percent_of_their_mean_size": 117.4}}}]}